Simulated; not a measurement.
{"formula": "MgTe", "space_group": "F-43m", "property": "band gap under pressure", "method": {"name": "r²SCAN+rVV10, from cells of slightly less and more volume with the shape and atoms relaxed, at 0 K", "program": "dft", "known_error": "In our tests of r²SCAN on nine mostly stiff crystals without moments, the gap's dE/d ln V was on average 1.0 eV from the measured one and its dE/dP 7 meV per GPa, though a soft crystal's error per GPa can be many times that."}, "notes": ["The slopes leave out spin–orbit coupling, which can change them.", "The remaining notes are on the crystal's structure and ground state.", "The gap in r²SCAN+rVV10 is typically 20 to 30% too narrow, by our tests.", "With spin–orbit coupling a gap in r²SCAN+rVV10 is usually too narrow, so it needn't be nearer the real one than the gap without."], "values": {"gap_slope_with_pressure_meV_per_GPa": null, "gap_slope_with_log_volume_eV": null, "least_direct_gap_slope_with_log_volume_eV": -4.84, "hydrostatic_bulk_modulus_GPa": 38.6}, "structure": {"cell": {"a": 6.441}, "sites": [["Mg", "4a", 0, 0, 0], ["Te", "4c", 0.25, 0.25, 0.25]], "relaxed_in": "r²SCAN+rVV10", "starting_structure": "a calculated one from the Open Quantum Materials Database"}, "ground_state": {"method": "r²SCAN+rVV10", "program": "dft", "energy_above_hull_meV_per_atom": 0, "band_gap_eV": 3.1, "band_gap_with_spin_orbit_eV": 2.84, "magnetic_order": "none"}, "notes_on_the_results": {"notes": ["With 2% less and more volume (steps of 0.02 in ln V), and the shape and atoms relaxed, the pressure changes by +0.80 and −0.74 GPa, which is a bulk modulus of 38.6 GPa.", "The r²SCAN+rVV10 gap changes by +13 meV when squeezed and by −96 meV when stretched. Those make no single slope, as the bottom of the conduction bands moves to another k-point when squeezed. The squeezed side alone gives a dE/d ln V of −0.65 eV and the stretched side −4.80, and neither counts as a result.", "The least direct gap changes by +98 meV when squeezed and by −96 meV when stretched, so its dE/d ln V is −4.84 eV and its dE/dP is 125.6 meV per GPa."]}, "run_times": {"this_property": ["r²SCAN+rVV10 relaxation in a fixed cell, 3 runs (2 atoms, 8×8×8 k-mesh, 1 step): 3 to 8 s each on 4 vCPUs, summing to 19 s.", "r²SCAN+rVV10 single point with band energies, 3 runs (2 atoms, 5×5×5 k-mesh, bands at 32 k-points): 2 s each on 4 vCPUs (AMD EPYC), summing to 6 s.", "Together these used 1.7 vCPU-minutes."]}}